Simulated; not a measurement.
{"formula": "CaBiVO5", "space_group": "Pbca", "property": "dielectric response", "method": {"name": "r²SCAN perturbation theory, at 0 K", "program": "dft", "known_error": "In our tests of r²SCAN on salts of Pb or Bi, without spin–orbit coupling, the static permittivity was typically 17% from the measured one and up to 68% (12 crystals), and no electronic permittivity under 10 was compared with a measurement."}, "notes": ["The indices and the reflectance, at normal incidence, hold well below the gap and above the vibrations, and the polarisability is by Clausius and Mossotti's relation. A single permittivity is a mean over directions, and the single index and the reflectance follow from the mean electronic permittivity. The principal indices are listed lowest first, and the birefringence is their spread.", "Tensors have x along a and y in the plane of a and b, and a Born tensor is that of the atom at its site's listed position, with a row for each direction of the field. An element's sites are numbered in the structure's order.", "The listed frequencies are harmonic, at Γ and transverse, with each degenerate set given once. Stability away from Γ wasn't calculated.", "The remaining notes are on the crystal's structure and ground state.", "With spin–orbit coupling a gap in r²SCAN is usually too narrow, so it needn't be nearer the real one than the gap without."], "caution": "Some of these results are doubtful; see the notes after them.", "values": {"static_permittivity": 14.2, "electronic_permittivity": 4.14, "ionic_permittivity": 10.0, "refractive_index": 2.03, "principal_refractive_indices": [2.011, 2.025, 2.066], "birefringence": 0.055, "reflectance_below_the_gap": 0.116, "electronic_polarisability_Å3_per_formula_unit": 14.5, "static_permittivity_tensor": [[13.5, 0, 0], [0, 13.4, 0], [0, 0, 15.7]], "electronic_permittivity_tensor": [[4.04, 0, 0], [0, 4.1, 0], [0, 0, 4.27]], "born_charges_e": [{"site": "Ca", "mean": 2.89, "tensor": [[2.84, -0.04, -0.25], [-0.03, 3.22, -0.28], [0.1, -0.09, 2.61]]}, {"site": "Bi", "mean": 4.02, "tensor": [[4.21, 0.3, -0.06], [0.19, 3.49, 0.87], [-0.88, 0.86, 4.35]]}, {"site": "V", "mean": 3.81, "tensor": [[3.26, 0.12, 0.34], [-0.28, 4.07, 0.01], [0.68, 0.43, 4.1]]}, {"site": "O1", "mean": -2.4, "tensor": [[-1.77, -0.54, 0.09], [-0.53, -2.94, -1.72], [-0.08, -1.94, -2.49]]}, {"site": "O2", "mean": -1.89, "tensor": [[-1.43, 0.77, 0.5], [0.92, -2.42, -1.07], [0.46, -0.97, -1.83]]}, {"site": "O3", "mean": -2.3, "tensor": [[-1.64, -0.19, -1.15], [-0.07, -1.82, -0.87], [-1.05, -1.34, -3.43]]}, {"site": "O4", "mean": -1.82, "tensor": [[-2.68, -0.76, -0.56], [-0.98, -1.49, -0.53], [-0.59, -0.26, -1.3]]}, {"site": "O5", "mean": -2.3, "tensor": [[-2.8, 0.19, 1.22], [0.23, -2.11, 0.02], [0.54, 0.11, -2.01]]}], "infrared_active_frequencies_cm-1": [55, 71, 72, 81, 85, 98, 107, 109, 112, 124, 129, 136, 143, 149, 154, 160, 170, 175, 177, 178, 191, 196, 203, 211, 214, 222, 225, 235, 242, 243, 252, 261, 265, 269, 290, 314, 331, 335, 338, 349, 350, 353, 360, 363, 366, 366, 370, 383, 389, 404, 412, 454, 455, 470, 496, 510, 594, 708, 725, 773, 782, 808, 816, 837, 854, 858, 878, 908, 944], "permittivity_that_each_adds": [0.01, 0.01, 0.0, 0.53, 0.75, 0.18, 0.19, 0.0, 0.03, 0.06, 0.37, 0.0, 0.0, 0.48, 0.35, 0.15, 0.08, 0.01, 0.01, 0.02, 0.27, 0.2, 1.24, 0.02, 0.3, 0.66, 1.07, 0.03, 0.06, 0.0, 0.31, 0.01, 0.24, 0.06, 0.0, 0.0, 0.06, 0.01, 0.01, 0.25, 0.11, 0.08, 0.0, 0.0, 0.02, 0.0, 0.01, 0.0, 0.04, 0.0, 0.03, 0.35, 0.07, 0.06, 0.26, 0.01, 0.09, 0.27, 0.07, 0.2, 0.04, 0.01, 0.11, 0.04, 0.03, 0.01, 0.03, 0.05, 0.01], "other_optical_frequencies_cm-1": [47, 49, 52, 53, 60, 61, 78, 78, 82, 85, 93, 93, 100, 101, 102, 105, 111, 111, 122, 125, 125, 126, 130, 141, 142, 146, 150, 155, 157, 162, 167, 170, 170, 176, 176, 178, 181, 182, 185, 188, 192, 193, 199, 202, 203, 211, 213, 214, 215, 227, 235, 237, 237, 238, 243, 249, 258, 261, 263, 266, 268, 277, 309, 319, 321, 323, 328, 333, 342, 342, 343, 345, 357, 358, 358, 361, 364, 374, 375, 375, 376, 377, 387, 390, 391, 394, 410, 419, 431, 434, 453, 460, 469, 469, 480, 492, 529, 595, 597, 600, 720, 724, 730, 761, 765, 774, 784, 795, 822, 836, 837, 844, 845, 852, 853, 878, 881, 882, 893, 901], "highest_polar_longitudinal_frequency_cm-1": 949}, "structure": {"cell": {"a": 5.442, "b": 15.605, "c": 11.184}, "sites": [["Ca", "8c", 0.0059, 0.0527, 0.1408], ["Bi", "8c", 0.044, 0.7326, 0.1526], ["V", "8c", 0.0125, 0.0979, 0.5964], ["O", "8c", 0.0544, 0.1944, 0.6737], ["O", "8c", 0.1246, 0.5237, 0.8172], ["O", "8c", 0.1707, 0.623, 0.0254], ["O", "8c", 0.2057, 0.5669, 0.5476], ["O", "8c", 0.2445, 0.1555, 0.2682]], "relaxed_in": "r²SCAN", "starting_structure": "a measured one from the Crystallography Open Database"}, "ground_state": {"method": "r²SCAN", "program": "dft", "energy_above_hull_meV_per_atom": 0, "magnetic_order": "none"}, "notes_on_the_results": {"notes": ["The k-mesh may be coarse for the vibrations. It wasn't refined further, since a small error in their forces would change the static permittivity by under 4%.", "Of the 10.0 that the ions add to the mean permittivity, 1.24 comes from the vibration at 203 cm⁻¹ (kinetic energy 45% O, 38% Ca and 15% V) and 1.07 from that at 225 cm⁻¹ (55% Ca and 39% O). The lowest vibration that adds 0.1 or more is at 81 cm⁻¹ (89% Bi), and adds 0.53. The polar vibrations' mean frequency, weighted by what each adds and taken over inverse squares, is 158 cm⁻¹.", "The lowest optical vibration's kinetic energy is 86% Bi, and the highest one's 70% O and 30% V.", "The structure's symmetry forbids piezoelectricity.", "The remaining notes are on the crystal's structure and ground state.", "Learned potentials relaxed some other structures of this formula and put them higher, and DFT didn't calculate them, so one may still be lower.", "The ground state's band edges weren't searched for again with spin–orbit coupling, so its gap with that may be too wide.", "Without spin–orbit coupling, a wide gap in r²SCAN of an oxide of Bi is typically within about 10% of the measured edge of absorption."]}, "run_times": {"this_property": ["r²SCAN DFPT Γ-point phonons, permittivity and Born charges with their ground state (64 atoms, 12 k-points, further k-points of its own for the field's response): 5.1 min on 16 vCPUs (AMD EPYC)."]}}